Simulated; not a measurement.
{"material": "amorphous Si₇₆Al₂₄ oxynitride with 18% N", "nominal_atomic_percent": {"Al": 8.81, "N": 11.39, "O": 51.91, "Si": 27.89}, "how_its_cells_were_made": "The learned potential PET-MAD-S 1.6 cooled 6 melts of about 99 atoms (starting temperature 4100 to 4400 K) at 90 to 97 K/ps, with its pressure corrected to DFT's, to 45% of their starting temperature, and then to 300 K in a few ps. VASP, in r²SCAN+rVV10 without spin, then relaxed each glass's atoms and volume at 0 K. Springs kept the hot anions from pairing. So fast a quench leaves more disorder than a real glass has, and the composition may really crystallise or unmix.", "cell": "Number 3 of 6. One cell's values scatter about the glass's.", "atoms_in_the_cell": {"Al": 8, "N": 12, "O": 52, "Si": 29}, "structure": {"method": "A learned potential's quench, last relaxed in r²SCAN+rVV10 by our DFT code.", "cubic_cell_side_angstrom": 11.114, "positions_angstrom": {"Al": [[7.85, 6.05, 7.83], [7.9, 4.78, 10.89], [10.58, 5.94, 9.56], [1.1, 8.94, 9.08], [9.8, 2.47, 0.84], [2.84, 9.56, 2.03], [7.45, 8.61, 6.1], [9.61, 9.37, 9.63]], "N": [[8.12, 3.09, 0.47], [11.06, 6.69, 1.46], [4.22, 4.2, 1.12], [10.43, 0.73, 1.08], [6.31, 9.21, 4.71], [7.17, 3.51, 4.39], [1.81, 0.9, 10.81], [1.59, 10.85, 2.29], [0.04, 10.29, 9.82], [0.65, 4.56, 9.2], [7.02, 5.93, 0.95], [1.15, 7.01, 9.92]], "O": [[10.65, 8.59, 8.15], [6.09, 1.1, 0.25], [0.49, 4.78, 3.45], [9.63, 6.35, 7.97], [10.38, 0.05, 3.73], [8.75, 1.41, 5.27], [5.87, 3.62, 10.31], [7.43, 5.59, 6.26], [10.9, 3.81, 1.14], [7.03, 10.12, 6.9], [7.57, 1.92, 9.26], [6.53, 7.95, 10.31], [0.97, 4.47, 6.05], [7.04, 6.08, 3.76], [3.59, 2.56, 10.0], [5.07, 5.2, 5.27], [3.48, 3.86, 3.75], [9.05, 5.02, 2.59], [2.25, 5.83, 1.09], [3.5, 0.47, 8.59], [6.26, 8.22, 1.96], [6.13, 10.71, 2.47], [2.39, 6.03, 7.66], [7.73, 4.58, 8.85], [5.02, 2.0, 2.5], [4.54, 6.91, 0.46], [8.74, 7.57, 2.4], [4.16, 6.22, 2.95], [2.59, 9.19, 8.25], [10.59, 9.25, 2.08], [4.4, 10.36, 6.48], [3.85, 0.03, 1.21], [7.05, 7.69, 7.8], [9.09, 8.07, 5.99], [8.0, 9.75, 9.24], [7.31, 2.8, 6.91], [3.47, 5.09, 9.78], [6.13, 0.97, 5.32], [0.19, 2.32, 4.74], [9.36, 2.47, 3.03], [9.56, 8.26, 10.96], [5.19, 9.52, 8.82], [2.65, 6.16, 5.05], [4.09, 9.13, 3.1], [9.64, 4.25, 4.97], [9.78, 3.05, 8.02], [2.12, 8.46, 0.92], [9.37, 5.58, 10.63], [2.51, 2.3, 1.94], [10.6, 2.08, 10.17], [0.43, 7.05, 6.19], [1.37, 2.09, 8.44]], "Si": [[9.92, 7.98, 1.38], [3.83, 5.83, 1.42], [5.34, 0.68, 1.61], [0.08, 3.0, 8.9], [7.28, 2.1, 5.46], [7.82, 6.26, 2.37], [2.02, 5.58, 9.18], [5.89, 10.52, 5.81], [6.68, 8.88, 8.97], [2.35, 0.84, 1.28], [0.13, 3.95, 4.8], [8.7, 3.81, 3.72], [6.92, 2.34, 10.71], [10.22, 7.56, 6.96], [2.56, 1.48, 9.4], [3.83, 3.1, 2.36], [4.28, 3.88, 10.55], [0.13, 0.57, 10.7], [1.62, 5.95, 6.26], [8.15, 3.05, 8.26], [5.7, 9.24, 3.12], [3.82, 5.37, 4.27], [1.38, 7.09, 0.57], [11.02, 10.78, 2.27], [3.9, 10.12, 8.02], [6.1, 7.32, 0.6], [6.65, 5.08, 4.99], [10.83, 5.11, 2.04], [10.0, 1.48, 4.25]]}}, "density": {"method": "The volume that VASP's r²SCAN+rVV10 gave after the learned potential's quench.", "known_error": "It was 4% from the measured density (root mean square) in 45 oxide glasses and dense films.", "g_per_cm3": 2.46}, "thermal_conductivity": {"method": "Calculated by the harmonic theory of Allen and Feldman, in r²SCAN+rVV10 without spin, by our plane-wave PAW DFT code. That relaxed the cell's atoms again at its volume, to 0.003 eV/Å, and found its force constants by perturbation theory, at 500 eV and Γ. They were interpolated to 4×4×4 wavevectors, with the long-ranged forces of the Born charges. A mode's diffusivity sums its couplings to the others by the heat flux, and we gave that sum's delta function a Gaussian's standard deviation of 1.6 meV, which is four spacings of the lower half of the modes. The modes have Bose–Einstein statistics, and the structure is frozen at every temperature. Anharmonicity, the long free paths of sound waves, any electrons' heat and a film's interfaces are left out.", "known_error": "It usually reads low, and it failed its check on films. For about 55 bulk oxide glasses at room temperature, it gave a median 0.8 of the measured value, and 0.65 to 1.1 for eight in ten. About a quarter of those were measured as diffusivities, which we multiplied by our own heat capacities. For 19 oxide and nitride films the median was 0.8 too, but that range was 0.5 to 1.6, and it predicted the changes between one laboratory's films no better than assuming none. In–Zn and In–Ga–Zn oxides read 0.45 to 0.75, and no oxide of Hf or Zr could be checked. Other temperatures are nearly unchecked, and the cold values can be much lower still, as Si₃N₄'s was at 100 K.", "at_300_k_w_per_m_k": 0.948, "along_x_y_and_z_at_300_k_w_per_m_k": [1.06, 0.957, 0.829], "by_temperature_w_per_m_k": {"100 K": 0.427, "150 K": 0.623, "200 K": 0.765, "250 K": 0.869, "300 K": 0.948, "400 K": 1.06, "500 K": 1.12, "600 K": 1.17}}, "dielectric_response": {"method": "Perturbation theory in r²SCAN+rVV10 by our DFT code, on a shifted 2×2×2 mesh, with the ions' part from the harmonic modes at Γ. One soft mode can dominate that part in a cell.", "known_error": "These weren't themselves checked against measurements. In 356 oxide cells both constants were a median 2% above those of a method in VASP, whose static constant erred by about 25% against measured oxides. That one was 1.6 to 1.8 times too high for five of nine films with much La or Zr, and only 0.4 to 0.6 of the four highest measured constants, those of Nb₂O₅, SrTa₂O₆, LaLuO₃ and a bismuth borate.", "electronic_dielectric_constant": 2.49, "static_dielectric_constant": 5.11, "mean_born_charges_e": {"Al": 2.62, "N": -1.99, "O": -1.72, "Si": 3.18}}, "run_times": ["r²SCAN+rVV10 relaxation, perturbation theory with a field and Allen–Feldman sums in our DFT code (101 atoms): 454 s on 16 vCPUs (AMD EPYC)."]}